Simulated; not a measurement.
{"formula": "LaAu2GaAl", "space_group": "P4/nmm", "property": "orbital make-up of the electronic states", "method": {"name": "r²SCAN, with Löwdin's projections of the states", "program": "our DFT code", "known_error": "In our tests on 61 crystals, our DFT code and VASP agreed within 0.05 eV on a centre and 1 point on a share nine times in ten, but another choice of orbitals often changes a share by 10 to 60% of itself, and typically moves a centre by 0.1 eV, or by 0.3 for an early metal's d and 0.7 for a metal's p."}, "notes": ["Our DFT code projects the states on free atoms' orbitals, made orthogonal by Löwdin's method, and our own script averages over energy, so counts and shares are approximate.", "A shell's centre is the mean energy of the middle 80% of its filled states, over all its element's atoms, and its marks are the means around their 10% and 90% points. Its count includes its share of the bonds, so a formally empty shell has one too.", "Energies are from the Fermi level, and states are counted down to −12 eV, or −17 for La 5d, Ga 4s, Ga 4p and Al 3p. A shell may have gaps between its marks, so its centre is a mean and needn't be a level. Weight in a distant band can pull a mark far out, and the centre too.", "Densities of states are of both spins, and are converged to about 5%, except beside narrow peaks and in dips. Those at the Fermi level are averaged over about 0.1 eV, so beside a steep edge they take in its tail.", "The rest of the states lies in shells that aren't named, such as most elements' outer s, or in no orbital, as between the atoms. Most metals' empty p shells aren't projected on, so their neighbours' counts and shares take in part of that weight.", "The d shell of La is wide enough to take in part of the neighbours' states, so its weight in the filled states and at the Fermi level can be too high.", "The f shell of La is empty in the free atom, so its count is mixed in from other states, and its weight in the filled states and at the Fermi level depends much on the projection.", "These states are calculated without spin–orbit coupling, which would split Au 5d."], "structure": {"origin_choice": 2, "cell": {"a": 4.432, "c": 10.596}, "sites": [["La", "2c", 0.25, 0.25, 0.2453], ["Au", "2a", 0.75, 0.25, 0], ["Au", "2c", 0.25, 0.25, 0.6261], ["Ga", "2c", 0.25, 0.25, 0.8666], ["Al", "2b", 0.75, 0.25, 0.5]], "relaxed_in": "r²SCAN", "starting_structure": "a calculated one from the Open Quantum Materials Database"}, "values": {"filled_shells": {"La 5d": {"electrons_per_atom": 2.1, "centre_eV": -2.34, "lower_mark_eV": -6.9, "upper_mark_eV": -0.2}, "La 4f": {"electrons_per_atom": 0.2, "centre_eV": -1.91, "lower_mark_eV": -5.6, "upper_mark_eV": -0.2}, "Au 5d": {"electrons_per_atom": 9.5, "centre_eV": -5.22, "lower_mark_eV": -6.3, "upper_mark_eV": -3.8}, "Ga 4s": {"electrons_per_atom": 1.3, "centre_eV": -6.52, "lower_mark_eV": -8.8, "upper_mark_eV": -1.6}, "Ga 4p": {"electrons_per_atom": 2.4, "centre_eV": -2.85, "lower_mark_eV": -6.2, "upper_mark_eV": -0.3}, "Al 3p": {"electrons_per_atom": 2.3, "centre_eV": -3.13, "lower_mark_eV": -7.1, "upper_mark_eV": -0.5}}, "states_at_the_fermi_level_per_eV_per_atom": 0.53, "mean_states_per_eV_per_atom_in_ranges_from_the_fermi_level": {"−1.5 to 0 eV": 0.53, "−0.3 to 0 eV": 0.52, "0 to 0.3 eV": 0.45, "0 to 1.5 eV": 0.36}, "shares_at_the_fermi_level_percent": {"La 5d": 37, "Ga 4p": 24, "Al 3p": 14, "Au 5d": 9, "La 4f": 4, "Ga 4s": 2, "the rest": 10}, "states_at_the_fermi_level_per_eV_per_atom_of_its_element": {"La 5d": 0.98, "La 4f": 0.1, "Au 5d": 0.12, "Ga 4s": 0.061, "Ga 4p": 0.63, "Al 3p": 0.38}}, "ground_state": {"method": "r²SCAN", "program": "our DFT code", "energy_above_hull_meV_per_atom": 0, "magnetic_order": "none"}, "notes_on_the_results": {"notes": ["Within 1.5 eV of the Fermi level the density of states, per eV and atom and averaged over about 0.1 eV, is highest (0.65) at −0.70 eV. It stays above half of that from −2.18 to +0.93 eV, which reaches beyond those 1.5 eV. Within 1.5 eV of the Fermi level it is lowest (0.29) at +1.10 eV."]}, "run_times": {"this_property": ["Our DFT code, r²SCAN single point with density of states (10 atoms, 256 k-points, 1,575-point k-mesh for the density of states): 20 s on 16 vCPUs (AMD EPYC)."]}}